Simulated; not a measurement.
{"formula": "Co6Zn2CN", "space_group": "P4/mmm", "property": "orbital make-up of the electronic states", "method": {"name": "r²SCAN, with Löwdin's projections of the states", "program": "our DFT code", "known_error": "In our tests on 61 crystals, our DFT code and VASP agreed within 0.05 eV on a centre and 1 point on a share nine times in ten, but another choice of orbitals often changes a share by 10 to 60% of itself, and typically moves a centre by 0.1 eV, or by 0.3 for an early metal's d and 0.7 for a metal's p."}, "notes": ["Our DFT code projects the states on free atoms' orbitals, made orthogonal by Löwdin's method, and our own script averages over energy, so counts and shares are approximate.", "A shell's centre is the mean energy of the middle 80% of its filled states, over all its element's atoms, and its marks are the means around their 10% and 90% points. Its count includes its share of the bonds, so a formally empty shell has one too.", "What a shell has below the lowest energy that is counted, as in the 2s bands of N, O and F, is left out, so its count can be short.", "In our tests against measurement (in arXiv:1505.05245 and arXiv:2007.11150), r²SCAN put the d states of Zn and Cd 1.6 to 3.2 eV too high.", "Energies are from the Fermi level, and states are counted down to −12 eV, or −17 for Zn 3d. A shell may have gaps between its marks, so its centre is a mean and needn't be a level. Weight in a distant band can pull a mark far out, and the centre too.", "Densities of states are of both spins, and are converged to about 5%, except beside narrow peaks and in dips. Those at the Fermi level are averaged over about 0.1 eV, so beside a steep edge they take in its tail.", "The rest of the states lies in shells that aren't named, such as most elements' outer s, or in no orbital, as between the atoms. Most metals' empty p shells aren't projected on, so their neighbours' counts and shares take in part of that weight.", "The remaining notes are on the crystal's structure and ground state.", "r²SCAN can give a metal moments that are too large, or that the real one lacks, and can choose the wrong order.", "r²SCAN puts the magnetic metals Cr, Fe and Co too low in energy beside many of their compounds, so this crystal's energy above the hull may be too high."], "caution": "The crystal's structure or ground state is in some doubt; see the notes after the results.", "structure": {"cell": {"a": 3.717, "c": 7.459}, "sites": [["Co", "2e", 0, 0.5, 0.5], ["Co", "2f", 0, 0.5, 0], ["Co", "2g", 0, 0, 0.2502], ["Zn", "2h", 0.5, 0.5, 0.247], ["C", "1a", 0, 0, 0], ["N", "1b", 0, 0, 0.5]], "relaxed_in": "r²SCAN", "starting_structure": "a calculated one, made by putting other elements into a structure from the Materials Project or the Crystallography Open Database and relaxing it with the learned potential PET-OMat"}, "values": {"filled_shells": {"Co 3d": {"electrons_per_atom": 7.8, "centre_eV": -2.03, "lower_mark_eV": -4.9, "upper_mark_eV": -0.5}, "Zn 3d": {"electrons_per_atom": 10.0, "centre_eV": -7.1, "lower_mark_eV": -7.4, "upper_mark_eV": -6.6}, "C 2p": {"electrons_per_atom": 3.5, "centre_eV": -5.74, "lower_mark_eV": -7.8, "upper_mark_eV": -2.9}, "N 2p": {"electrons_per_atom": 4.3, "centre_eV": -7.04, "lower_mark_eV": -8.5, "upper_mark_eV": -3.5}}, "states_at_the_fermi_level_per_eV_per_atom": 0.51, "mean_states_per_eV_per_atom_in_ranges_from_the_fermi_level": {"−1.5 to 0 eV": 1.4, "−0.3 to 0 eV": 0.76, "0 to 0.3 eV": 0.41, "0 to 1.5 eV": 0.51}, "shares_at_the_fermi_level_percent": {"Co 3d": 84, "C 2p": 3, "N 2p": 2, "Zn 3d": 1, "the rest": 10}, "states_at_the_fermi_level_per_eV_per_atom_of_its_element": {"Co 3d": 0.72, "Zn 3d": 0.014, "C 2p": 0.15, "N 2p": 0.1}}, "ground_state": {"method": "r²SCAN", "program": "our DFT code", "energy_above_hull_meV_per_atom": 78, "magnetic_order": "ferromagnetic", "kind_of_order_is_decided_in_this_method": false}, "notes_on_the_results": {"notes": ["Within 1.5 eV of the Fermi level the density of states, per eV and atom and averaged over about 0.1 eV, is highest (1.87) at −1.25 eV. It stays above half of that from −2.58 to −0.23 eV, which reaches beyond those 1.5 eV. Within 1.5 eV of the Fermi level it is lowest (0.37) at +0.30 eV.", "The remaining notes are on the crystal's structure and ground state.", "The magnetic order is undecided, since the lowest states are too close to rank with confidence."]}, "run_times": {"this_property": ["Our DFT code, r²SCAN single point with density of states (10 atoms, 500 k-points, 2,916-point k-mesh for the density of states, spin-polarised): 38 s on 16 vCPUs (AMD EPYC)."]}}